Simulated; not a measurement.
{"material": "amorphous SiO₂/largely crystalline HfO₂ with an oxide layer of 50% La and 50% Nb, at 10.9×10¹⁴ cations/cm²", "family": "thinner and thicker dipole layers between amorphous silica and largely crystalline hafnia", "design": {"dopant": "La", "codopant": "Nb", "share": 50, "cations": 12}, "added_cations_1e14_per_cm2": {"La": 5.44, "Nb": 5.44}, "method": "Learned potentials made this structure. NEP89 quenched the two films, and PET-MAD relaxed them, and then, with every mass set to 25 u, melted the middle of the stack at 5000 K, held it at 3200 K for 4.5 ps, cooled it to 1400 K in 9 ps and then to 100 K, and relaxed it. r²SCAN at 500 eV (PAW, Γ point, dipole correction) then relaxed it for up to 12 steps, towards 0.12 eV/Å. Atoms tagged 0 stayed where the potentials put them, and those tagged 2 moved as one body. The undoped stacks' and crystalline oxides' values were calculated beforehand in the DFT code, with the same PAW files. A threshold shift is the vacuum step of a blank, which is the same stack with a layer of HfO₂, less this stack's. The blank's layer has as many cations as this one. What HSE06 adds to the blank is taken from a blank with eight. No cell was tested for whether bonds still join the silica to the hafnia.", "check_against_measurements": "At this dose the method failed its check. With La, Al and Y, mean shifts from the blank were 0.37 V off, where predicting no shift gives 0.29, though the three came out in the measured order. From the stack with no layer, which wasn't the check's zero, they were 0.20 V off. The measured values were interpolated or scaled from other doses, and the other elements and quantities are unchecked at this one. Measured with La alone, in other stacks: −55 mV for each 10¹⁴/cm² (Suarez-Segovia et al., IEEE Electron Device Letters), and −0.35 V from a cap of unknown dose (Sato et al., VLSI Symposium 2008). No measured shift was compared for Nb.", "limits": "There is no silicon channel, gate metal or fixed charge, and the layer was put at the interface by hand. The potentials have no explicit long-range electrostatics. PET-MAD's energies favour large dipoles more than r²SCAN's do, so it probably exaggerates differences between layers. The slab's free faces can set its gap. The melt's height is fixed by an assumed volume for each oxide, which the added thickness mostly repeats.", "note": "This is one small glass. Its step scatters from glass to glass by 0.6 to 1.2 V, depending on the layer, so only the mean of many is a prediction. A state's shares are as the DFT code divides it among the atoms, and another division would give other shares.", "zero_of_the_shifts": "The blank only adds HfO₂ to HfO₂, which should shift nothing, yet its vacuum step lies 0.41 ± 0.05 V from that of the stack with no layer, for an unknown cause. So the zero of these shifts is unsure by about that much, and those from the blank were mostly more negative than the measured ones.", "threshold_shift_of_all_cells_V": {"mean": -0.447, "standard_error": 0.075, "cells": 128, "mean_from_the_stack_with_no_layer": -0.037}, "r2SCAN": {"vacuum_step_hafnia_less_silica_eV": -0.755, "slab_gap_eV": 3.643, "highest_filled_state_shares": {"O": 0.95, "Si": 0.0, "Hf": 0.05, "Nb": 0.0, "La": 0.0}, "lowest_empty_state_shares": {"O": 0.33, "Si": 0.0, "Hf": 0.03, "Nb": 0.62, "La": 0.03}, "threshold_shift_V": -1.104, "largest_force_left_eV_per_angstrom": 0.38, "dopants": {"La": {"effective_coordination_number": 5.84, "oxygen_bond_angstrom": 2.44, "share_of_its_oxygens_on_Si": 0.21, "share_of_its_oxygens_on_Hf": 0.45}, "Nb": {"effective_coordination_number": 4.85, "oxygen_bond_angstrom": 1.934, "share_of_its_oxygens_on_Si": 0.0, "share_of_its_oxygens_on_Hf": 0.63}}, "Si_O_Si_bridges": 47, "oxygens_on_one_Si": 3, "O_O_bonds": 0}, "structure_from_the_learned_potentials": {"cell_angstrom": [10.5, 10.5, 31.0], "elements": "O Si O O O O Si O O O Si O O Si O O Si Si Si O O Si O O O Si Si O Si O O O Si O O Si Si O O Si O Si O Si O O O O Si Si O O Si O O Si O O Si O O O O O O O Si O O O Si O O O Hf O O O O O Hf O O Hf O O Hf O O O Hf O O O Hf O O O Hf O Hf O O O O O O O O O O O Hf O O Hf Hf Hf O O Hf O O Hf Hf Hf Hf Hf Hf Hf O O O Hf Hf Hf O O O O O O Hf O O O O O Nb Nb O O O O O O O O La O Nb Nb O O Nb O La O O La O O Nb O La O La O La O", "tags": "010010001011001101110100101100110100100110001000000100100001011101101111112212221112112212212112212111222112122222112122222121222111111121111212111111111111111111111111111111111111", "positions_angstrom": [[7.891, 5.193, 6.268], [9.205, 1.8, 10.717], [6.822, 0.282, 7.998], [1.609, 0.13, 7.949], [2.084, 1.351, 10.12], [0.536, 1.276, 5.827], [8.693, 3.921, 6.933], [8.406, 7.182, 7.97], [6.707, 10.294, 18.356], [0.491, 7.145, 7.862], [8.829, 4.877, 9.964], [7.839, 1.666, 9.791], [2.058, 3.404, 5.319], [9.74, 7.282, 8.908], [9.883, 6.111, 10.015], [6.951, 8.567, 9.758], [4.563, 2.6, 8.207], [2.409, 7.923, 11.353], [3.343, 5.01, 11.505], [7.406, 5.654, 10.36], [5.439, 8.671, 7.702], [7.204, 8.807, 12.679], [3.94, 5.146, 5.18], [1.858, 6.798, 5.589], [3.274, 5.171, 9.88], [4.308, 0.776, 5.878], [6.559, 7.107, 10.43], [0.935, 8.572, 11.665], [6.03, 9.64, 8.852], [7.02, 7.79, 5.796], [3.557, 8.982, 11.865], [4.004, 1.126, 11.893], [7.302, 1.797, 8.264], [9.817, 8.729, 9.621], [4.41, 7.724, 5.434], [0.564, 7.515, 6.266], [10.05, 9.293, 11.122], [9.622, 7.086, 5.638], [4.414, 2.258, 5.13], [3.194, 2.168, 10.918], [8.386, 1.743, 12.267], [1.221, 1.483, 8.751], [6.127, 2.892, 8.305], [3.434, 6.524, 5.916], [2.605, 6.422, 12.033], [3.928, 3.719, 7.252], [5.436, 10.142, 5.521], [4.317, 1.161, 7.47], [8.194, 6.815, 6.389], [3.628, 3.622, 5.664], [8.135, 2.38, 6.98], [4.662, 4.8, 12.42], [0.884, 2.815, 6.248], [3.536, 6.479, 7.526], [10.242, 1.837, 9.344], [1.424, 10.497, 6.327], [8.848, 4.271, 8.493], [2.868, 0.084, 5.59], [5.616, 8.594, 6.085], [9.096, 3.637, 10.959], [0.703, 9.109, 6.008], [8.737, 8.946, 12.026], [2.638, 3.486, 11.727], [4.927, 10.209, 9.888], [10.112, 3.799, 6.159], [4.191, 2.674, 9.764], [3.654, 6.561, 9.129], [1.507, 2.741, 7.764], [5.145, 6.797, 9.742], [10.128, 0.4, 11.284], [4.632, 10.152, 11.498], [2.676, 7.714, 9.751], [3.722, 2.31, 16.131], [6.466, 8.748, 22.053], [10.049, 0.662, 24.341], [8.301, 10.045, 24.054], [10.024, 0.999, 22.093], [6.549, 9.723, 25.866], [8.3, 7.322, 23.862], [8.297, 2.072, 23.855], [4.91, 9.306, 17.794], [2.998, 0.94, 22.179], [10.1, 3.492, 21.998], [4.798, 8.576, 25.443], [10.04, 6.137, 22.181], [2.979, 3.455, 21.961], [1.298, 8.578, 25.447], [1.297, 4.799, 24.056], [6.438, 5.269, 18.435], [4.798, 10.046, 24.051], [8.298, 3.323, 25.44], [4.828, 1.015, 20.299], [8.299, 4.797, 24.054], [5.774, 2.619, 14.354], [8.272, 7.667, 21.756], [3.05, 2.03, 25.81], [3.053, 7.282, 25.819], [8.312, 6.31, 20.265], [6.548, 5.911, 24.345], [6.364, 2.536, 17.519], [6.514, 10.217, 20.581], [1.421, 6.865, 16.871], [4.796, 4.798, 24.055], [6.545, 7.283, 25.814], [6.547, 2.031, 25.808], [3.067, 6.212, 22.174], [4.594, 5.444, 16.14], [4.794, 7.323, 23.859], [1.251, 6.228, 20.226], [4.796, 2.072, 23.854], [10.045, 2.029, 25.813], [1.298, 10.047, 24.054], [3.048, 0.662, 24.339], [1.295, 7.325, 23.864], [1.639, 8.86, 19.844], [8.291, 2.333, 21.767], [8.3, 8.575, 25.445], [1.3, 2.273, 21.692], [3.047, 9.724, 25.867], [1.295, 2.074, 23.857], [4.797, 3.323, 25.44], [10.05, 9.722, 25.87], [10.046, 7.28, 25.823], [3.054, 4.935, 20.536], [10.048, 5.913, 24.348], [1.352, 7.622, 21.686], [1.296, 3.325, 25.443], [6.55, 0.66, 24.339], [3.047, 5.913, 24.347], [6.529, 4.922, 20.536], [10.113, 8.624, 21.798], [8.342, 3.847, 20.342], [6.612, 0.939, 22.23], [3.122, 10.285, 20.412], [4.791, 7.614, 21.729], [4.782, 2.387, 21.768], [6.547, 4.471, 25.868], [6.509, 6.198, 22.162], [3.086, 8.765, 21.877], [1.537, 1.102, 20.024], [4.794, 3.816, 20.287], [10.048, 4.47, 25.87], [1.13, 5.164, 17.782], [3.046, 4.471, 25.87], [7.557, 9.106, 14.199], [6.068, 7.634, 17.496], [4.76, 6.325, 20.16], [10.2, 8.38, 18.222], [7.79, 1.282, 17.867], [10.03, 4.908, 20.656], [1.509, 3.729, 16.522], [6.549, 3.45, 22.019], [1.261, 9.768, 16.468], [8.055, 8.927, 20.149], [10.372, 2.097, 15.187], [3.578, 7.765, 17.791], [6.617, 7.398, 12.045], [9.884, 5.113, 18.735], [1.537, 1.48, 17.171], [1.184, 4.585, 14.004], [1.574, 8.514, 17.768], [4.819, 6.105, 17.818], [8.647, 4.165, 13.962], [7.96, 1.209, 20.047], [5.482, 1.745, 15.963], [9.654, 1.224, 17.973], [3.351, 4.18, 14.662], [4.886, 9.027, 19.97], [1.21, 3.797, 20.091], [8.99, 0.485, 14.098], [7.654, 0.972, 16.018], [6.055, 9.927, 12.241], [10.227, 4.019, 14.958], [9.827, 5.25, 16.314], [10.026, 10.156, 19.988], [3.124, 10.276, 18.255], [8.411, 6.8, 17.914], [5.078, 10.431, 16.107], [7.0, 3.674, 12.547], [3.117, 5.137, 18.447]]}, "structure_after_r2SCAN": {"cell_angstrom": [10.5, 10.5, 31.0], "elements": "O Si O O O O Si O O O Si O O Si O O Si Si Si O O Si O O O Si Si O Si O O O Si O O Si Si O O Si O Si O Si O O O O Si Si O O Si O O Si O O Si O O O O O O O Si O O O Si O O O Hf O O O O O Hf O O Hf O O Hf O O O Hf O O O Hf O O O Hf O Hf O O O O O O O O O O O Hf O O Hf Hf Hf O O Hf O O Hf Hf Hf Hf Hf Hf Hf O O O Hf Hf Hf O O O O O O Hf O O O O O Nb Nb O O O O O O O O La O Nb Nb O O Nb O La O O La O O Nb O La O La O La O", "tags": "010010001011001101110100101100110100100110001000000100100001011101101111112212221112112212212112212111222112122222112122222121222111111121111212111111111111111111111111111111111111", "positions_angstrom": [[7.891, 5.193, 6.268], [9.21, 1.776, 10.715], [6.822, 0.282, 7.998], [1.609, 0.13, 7.949], [2.078, 1.403, 10.126], [0.536, 1.276, 5.827], [8.693, 3.921, 6.933], [8.406, 7.182, 7.97], [5.5, 11.264, 17.572], [0.491, 7.145, 7.862], [8.868, 4.868, 9.972], [7.806, 1.706, 9.798], [2.058, 3.404, 5.319], [9.74, 7.282, 8.908], [9.915, 6.099, 10.001], [6.928, 8.544, 9.744], [4.563, 2.6, 8.207], [2.388, 7.947, 11.345], [3.36, 5.043, 11.245], [7.408, 5.642, 10.271], [5.439, 8.671, 7.702], [7.163, 8.707, 12.754], [3.94, 5.146, 5.18], [1.858, 6.798, 5.589], [3.061, 5.219, 9.682], [4.308, 0.776, 5.878], [6.525, 7.07, 10.405], [0.913, 8.545, 11.696], [6.03, 9.64, 8.852], [7.02, 7.79, 5.796], [3.548, 8.974, 11.88], [4.02, 1.118, 11.859], [7.302, 1.797, 8.264], [9.753, 8.686, 9.702], [4.41, 7.724, 5.434], [0.564, 7.515, 6.266], [10.005, 9.276, 11.2], [9.622, 7.086, 5.638], [4.414, 2.258, 5.13], [3.201, 2.18, 10.931], [8.362, 1.69, 12.209], [1.221, 1.483, 8.751], [6.127, 2.892, 8.305], [3.434, 6.524, 5.916], [2.621, 6.399, 11.96], [3.928, 3.719, 7.252], [5.436, 10.142, 5.521], [4.317, 1.161, 7.47], [8.194, 6.815, 6.389], [3.628, 3.622, 5.664], [8.135, 2.38, 6.98], [4.845, 4.984, 11.751], [0.884, 2.815, 6.248], [3.536, 6.479, 7.526], [10.221, 1.79, 9.302], [1.424, 10.497, 6.327], [8.848, 4.271, 8.493], [2.868, 0.084, 5.59], [5.616, 8.594, 6.085], [9.15, 3.595, 10.912], [0.703, 9.109, 6.008], [8.708, 8.989, 12.177], [2.681, 3.558, 11.699], [4.954, 10.207, 9.918], [10.112, 3.799, 6.159], [4.206, 2.704, 9.776], [3.605, 6.628, 9.094], [1.507, 2.741, 7.764], [5.101, 6.79, 9.696], [10.131, 0.375, 11.233], [4.646, 10.125, 11.532], [2.661, 7.792, 9.74], [2.961, 2.996, 15.635], [5.431, 9.558, 21.214], [9.02, 1.483, 23.46], [7.272, 10.867, 23.174], [9.008, 1.817, 21.232], [5.52, 10.545, 24.985], [7.271, 8.143, 22.982], [7.268, 2.893, 22.974], [3.913, 10.066, 16.954], [1.958, 1.746, 21.326], [9.068, 4.315, 21.083], [3.769, 9.397, 24.563], [9.068, 6.927, 21.287], [1.95, 4.26, 21.075], [0.269, 9.399, 24.566], [0.268, 5.62, 23.176], [5.456, 6.077, 17.562], [3.769, 10.868, 23.171], [7.269, 4.144, 24.56], [3.765, 1.816, 19.463], [7.27, 5.618, 23.174], [4.897, 3.038, 13.643], [7.23, 8.469, 20.867], [2.021, 2.852, 24.93], [2.024, 8.103, 24.938], [7.317, 7.086, 19.414], [5.52, 6.732, 23.465], [5.709, 3.422, 16.577], [5.466, 11.016, 19.74], [0.444, 7.732, 16.003], [3.767, 5.62, 23.175], [5.516, 8.104, 24.933], [5.518, 2.852, 24.928], [2.02, 7.004, 21.279], [3.673, 6.34, 15.298], [3.766, 8.144, 22.978], [0.226, 7.023, 19.265], [3.767, 2.894, 22.974], [9.016, 2.851, 24.933], [0.269, 10.869, 23.173], [2.019, 1.483, 23.459], [0.266, 8.146, 22.984], [0.595, 9.64, 18.999], [7.276, 3.156, 20.896], [7.271, 9.396, 24.564], [0.268, 3.101, 20.816], [2.018, 10.545, 24.986], [0.266, 2.896, 22.976], [3.768, 4.144, 24.56], [9.021, 10.543, 24.989], [9.017, 8.101, 24.942], [2.045, 5.723, 19.65], [9.019, 6.734, 23.468], [0.319, 8.385, 20.797], [0.268, 4.146, 24.562], [5.521, 1.481, 23.458], [2.018, 6.734, 23.467], [5.541, 5.741, 19.636], [9.087, 9.397, 20.944], [7.32, 4.606, 19.404], [5.58, 1.77, 21.355], [2.1, 11.051, 19.607], [3.769, 8.415, 20.859], [3.768, 3.206, 20.893], [5.518, 5.292, 24.988], [5.486, 7.014, 21.279], [2.04, 9.549, 21.049], [0.53, 1.894, 19.176], [3.784, 4.615, 19.406], [9.019, 5.292, 24.99], [0.125, 6.053, 16.967], [2.017, 5.292, 24.99], [7.376, 8.786, 14.338], [5.093, 8.459, 16.7], [3.754, 7.118, 19.291], [9.178, 9.23, 17.27], [6.88, 2.102, 17.144], [8.962, 5.739, 19.726], [0.675, 4.558, 15.796], [5.546, 4.274, 21.127], [0.263, 10.645, 15.603], [7.01, 9.752, 19.295], [9.752, 2.705, 14.697], [2.564, 8.55, 16.99], [6.592, 7.373, 12.006], [8.832, 5.948, 17.812], [0.719, 2.35, 16.631], [0.353, 5.084, 13.186], [0.576, 9.353, 16.92], [3.829, 6.921, 17.008], [7.853, 4.499, 13.363], [6.98, 1.97, 19.208], [4.658, 2.287, 15.235], [8.744, 1.968, 17.17], [2.434, 4.807, 14.183], [3.84, 9.811, 19.172], [0.194, 4.586, 19.164], [8.736, 0.67, 14.226], [6.74, 1.428, 15.354], [6.05, 9.892, 12.324], [9.48, 4.569, 14.249], [9.041, 5.995, 15.414], [9.01, 10.926, 19.184], [2.096, 11.015, 17.436], [7.418, 7.588, 16.642], [4.075, 11.006, 15.186], [6.61, 3.419, 11.932], [2.147, 5.939, 17.575]]}, "run_times": ["melt and quench of 2 cells with the learned potential PET-MAD, 64 runs (180 atoms): 2,250 to 5,180 s each on 4 vCPUs (AMD EPYC, Intel Xeon).", "r²SCAN relaxation, 128 runs (180 atoms): 137 to 967 s each on 16 vCPUs (AMD EPYC, Intel Xeon).", "HSE06 single point, 4 runs (180 atoms): 591 to 1,078 s each on 16 vCPUs (AMD EPYC, Intel Xeon)."]}